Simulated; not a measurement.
{"material": "amorphous Si₅₄Ge₂₇Al₁₉ oxide", "nominal_atomic_percent": {"Al": 6.54, "Ge": 9.29, "O": 65.58, "Si": 18.59}, "how_its_cells_were_made": "The learned potential PET-MAD-S 1.6 cooled 6 melts of about 98 atoms (starting temperature 3700 to 4400 K) at 81 to 97 K/ps, with its pressure corrected to DFT's, to 45% of their starting temperature, and then to 300 K in a few ps. VASP, in r²SCAN+rVV10 without spin, then relaxed each glass's atoms and volume at 0 K. Springs kept the hot anions from pairing. So fast a quench leaves more disorder than a real glass has, and the composition may really crystallise or unmix.", "cell": "Number 5 of 6. One cell's values scatter about the glass's.", "atoms_in_the_cell": {"Al": 6, "Ge": 9, "O": 65, "Si": 19}, "structure": {"method": "A learned potential's quench, last relaxed in r²SCAN+rVV10 by our DFT code.", "cubic_cell_side_angstrom": 11.378, "positions_angstrom": {"Al": [[1.68, 9.94, 6.4], [2.88, 2.7, 3.09], [5.03, 6.14, 5.61], [2.18, 4.18, 5.53], [3.87, 5.03, 1.27], [8.97, 0.7, 9.58]], "Ge": [[1.74, 8.75, 9.31], [5.82, 7.44, 2.63], [3.56, 1.0, 5.08], [4.16, 8.4, 7.47], [6.74, 4.39, 7.52], [8.03, 9.44, 10.44], [0.4, 7.66, 2.92], [10.28, 8.52, 5.38], [10.71, 6.03, 6.76]], "O": [[0.53, 9.18, 2.1], [3.36, 8.1, 8.98], [3.0, 1.77, 0.82], [9.71, 5.07, 5.74], [2.41, 11.24, 5.55], [7.78, 4.47, 2.05], [6.66, 9.85, 0.05], [9.62, 6.46, 10.09], [4.49, 1.79, 10.09], [7.55, 7.94, 9.74], [5.46, 5.95, 1.53], [8.21, 3.44, 4.47], [1.9, 7.43, 3.83], [3.49, 1.85, 7.66], [2.78, 8.36, 6.19], [2.07, 2.64, 9.7], [0.38, 9.37, 5.48], [9.44, 9.53, 0.12], [8.07, 1.93, 2.33], [8.91, 9.52, 5.09], [7.11, 10.82, 2.55], [7.3, 10.83, 6.53], [8.49, 0.61, 4.5], [9.25, 0.79, 11.25], [8.23, 10.6, 9.18], [7.48, 7.13, 2.1], [7.53, 5.62, 8.5], [3.68, 1.05, 3.2], [1.84, 3.81, 7.19], [10.3, 2.56, 6.05], [5.56, 3.5, 8.44], [4.82, 10.0, 7.29], [5.9, 0.9, 8.08], [8.06, 3.35, 7.08], [2.56, 10.63, 1.58], [2.6, 6.21, 1.09], [5.31, 7.1, 4.2], [1.76, 9.09, 11.01], [0.67, 5.53, 10.7], [1.22, 2.17, 3.0], [9.96, 0.05, 6.64], [10.19, 3.51, 2.82], [0.93, 6.38, 6.14], [10.42, 7.49, 3.98], [1.01, 4.39, 4.24], [0.95, 4.18, 1.53], [0.02, 6.57, 1.64], [5.18, 0.61, 5.54], [3.24, 5.76, 5.47], [3.79, 4.08, 11.2], [3.79, 4.05, 2.66], [9.91, 7.57, 6.81], [0.79, 1.45, 7.58], [5.0, 0.05, 1.16], [9.66, 11.18, 2.26], [5.2, 7.16, 7.01], [9.78, 1.76, 8.58], [0.2, 11.06, 0.4], [10.97, 5.26, 8.29], [5.26, 8.99, 2.12], [0.45, 7.61, 9.08], [7.4, 5.66, 11.12], [6.01, 4.81, 6.02], [1.57, 10.0, 8.14], [3.12, 2.71, 4.95]], "Si": [[8.59, 3.35, 2.91], [6.06, 10.26, 1.46], [1.12, 5.65, 0.87], [0.42, 3.56, 2.95], [8.03, 6.4, 9.82], [8.69, 10.97, 5.73], [3.55, 0.47, 1.64], [5.79, 11.22, 6.85], [1.99, 2.47, 8.06], [7.14, 5.72, 1.31], [11.14, 6.23, 9.59], [9.98, 10.99, 0.68], [9.06, 3.59, 5.83], [4.87, 2.04, 8.55], [3.29, 2.63, 10.81], [1.26, 9.96, 0.9], [2.16, 7.03, 5.36], [10.58, 1.47, 7.22], [8.33, 0.44, 2.9]]}}, "density": {"method": "The volume that VASP's r²SCAN+rVV10 gave after the learned potential's quench.", "known_error": "It was 4% from the measured density (root mean square) in 45 oxide glasses and dense films.", "g_per_cm3": 2.69}, "thermal_conductivity": {"method": "Calculated by the harmonic theory of Allen and Feldman, in r²SCAN+rVV10 without spin, by our plane-wave PAW DFT code. That relaxed the cell's atoms again at its volume, to 0.003 eV/Å, and found its force constants by perturbation theory, at 500 eV and Γ. They were interpolated to 4×4×4 wavevectors, with the long-ranged forces of the Born charges. A mode's diffusivity sums its couplings to the others by the heat flux, and we gave that sum's delta function a Gaussian's standard deviation of 1.4 meV, which is four spacings of the lower half of the modes. The modes have Bose–Einstein statistics, and the structure is frozen at every temperature. Anharmonicity, the long free paths of sound waves, any electrons' heat and a film's interfaces are left out.", "known_error": "It usually reads low, and it failed its check on films. For about 55 bulk oxide glasses at room temperature, it gave a median 0.8 of the measured value, and 0.65 to 1.1 for eight in ten. About a quarter of those were measured as diffusivities, which we multiplied by our own heat capacities. For 19 oxide and nitride films the median was 0.8 too, but that range was 0.5 to 1.6, and it predicted the changes between one laboratory's films no better than assuming none. In–Zn and In–Ga–Zn oxides read 0.45 to 0.75, and no oxide of Hf or Zr could be checked. Other temperatures are nearly unchecked, and the cold values can be much lower still, as Si₃N₄'s was at 100 K.", "at_300_k_w_per_m_k": 0.792, "along_x_y_and_z_at_300_k_w_per_m_k": [0.791, 0.718, 0.867], "by_temperature_w_per_m_k": {"100 K": 0.447, "150 K": 0.589, "200 K": 0.68, "250 K": 0.744, "300 K": 0.792, "400 K": 0.858, "500 K": 0.9, "600 K": 0.927}}, "dielectric_response": {"method": "Perturbation theory in r²SCAN+rVV10 by our DFT code, on a shifted 2×2×2 mesh, with the ions' part from the harmonic modes at Γ. One soft mode can dominate that part in a cell.", "known_error": "These weren't themselves checked against measurements. In 356 oxide cells both constants were a median 2% above those of a method in VASP, whose static constant erred by about 25% against measured oxides. That one was 1.6 to 1.8 times too high for five of nine films with much La or Zr, and only 0.4 to 0.6 of the four highest measured constants, those of Nb₂O₅, SrTa₂O₆, LaLuO₃ and a bismuth borate.", "electronic_dielectric_constant": 2.32, "static_dielectric_constant": 4.93, "mean_born_charges_e": {"Al": 2.62, "Ge": 3.16, "O": -1.63, "Si": 3.27}}, "run_times": ["r²SCAN+rVV10 relaxation, perturbation theory with a field and Allen–Feldman sums in our DFT code (99 atoms): 466 s on 16 vCPUs (AMD EPYC)."]}